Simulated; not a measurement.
{"fragment": "O", "formula": "O", "covered_by": "CO*, 12 in the cell, or 11.2 a nm²", "face": "RuAl(100)", "about": "Part of a network of reactions for the thermal atomic layer deposition of RuAl on itself. The slab was cut from the crystal at rev-vdW-DF2's lattice (a = 2.993 Å), and is 8.8 Å thick, with its lowest 57% of atoms held and Al outermost. In rev-vdW-DF2 it had the lowest surface energy of 8 endings of 5 low-index faces that aren't polar, each in its smallest cell, at chemical potentials midway between those of the film's equilibria with its two neighbouring solids. In rev-vdW-DF2's tests of this slab with Cl, CO and an adatom, a finer k-mesh than the energies' moved an energy of adsorption by up to 0.02 eV (0.9%), a wider cell (where the site was the same) by 0.02 eV (0.9%), and more held layers by 0.02 eV (1.2%), where the percentages are of those energies' mean size.", "method": "Plane-wave PAW DFT in our DFT code. rev-vdW-DF2 made the structures and vibrations, from starts that learned potentials proposed, and r²SCAN+rVV10, optB88-vdW and RPBE are single points on those structures. optB88-vdW is close kin to rev-vdW-DF2, so their agreement shows little. RPBE has no dispersion, so it binds large fragments too weakly, to the slab and to each other. A star marks what is adsorbed. Energies are electronic, with no zero-point energy unless they say so. PET-MAD ran with D3 dispersion. The slab is Al48Ru36, with its lowest 48 atoms held, in a cell of 1.07 nm² by 25 Å, with a dipole correction. Its k-mesh is 2×2 shifted for structures and 3×3 for energies, which are extrapolated from a Gaussian smearing of 0.2 eV. Each energy had a search for lower electronic states. rev-vdW-DF2's also tested for a magnet, and the other methods have spin only where it found one. In a bond or a structure the slab's atoms are marked (s) and the layer's (l), and z is from the slab's highest atom under the layer alone. Atoms count as bonded within 1.22 times the sum of their covalent radii plus 0.1 Å, and hollows of different stacking aren't told apart. Wavenumbers are with the slab held still, so by the reduced mass the stretch of a bond to one of its atoms is too low, by up to about half where that atom is much the lighter. The layer is held still too, so the stretch of a heavy atom's bond to one of its light atoms can be several times too low. The layer's copies are spectators, and whatever the equation names is added to them. Every structure has that same count, which stay whole on the slab but are arranged anew, and its energy is taken against the layer alone, as its own search arranged it, which needn't be the lowest way. What is added can squeeze the spectators into the rest of a small cell, which can cost more than on a wide face at this coverage. Only a metal atom that is added, bare or in a complex, may bond to spectators, and not if one of its ligands is their like. Any other bond to one counts as another species, and so as another step. Whether such a layer would form, or last at a process's temperature, isn't tested here.", "the_layer_alone_in_rev-vdW-DF2": {"copies_by_their_bonds": {"C to 1 Al": 12}}, "known_errors": ["Against 9 binding energies of H, O and small molecules on Ru, Rh and Ir, derived from measurements, the mean absolute error was 0.33 eV (29% of the mean size) in rev-vdW-DF2, 0.49 (43%) in r²SCAN+rVV10, 0.33 (29%) in optB88-vdW and 0.29 (25%) in RPBE. In rev-vdW-DF2, all of them were too strong. RPBE's error is mostly that of NH₃ and two alkanes, which it binds too weakly or not at all. In rev-vdW-DF2, 7 differences between them of over 0.2 eV (0.61 on average) were 25% off, and 100% had the right sign. So rev-vdW-DF2 missed our pass mark (0.2 eV and 25%, with differences under 50% off and 85% right in sign). Trends between faces are barely tested. No measured case had a halogen, a precursor or a large ligand, or was on Mo or a compound.", "That check is of clean faces. Among spectators only two values were checked, water's binding among O on Ru and CO's barrier to burning among O on Rh (with 0.44 of a layer, against the measured 0.5), and the mean absolute error was 0.18 eV (20% of the mean size) in rev-vdW-DF2, 0.33 (37%) in r²SCAN+rVV10, 0.18 (21%) in optB88-vdW and 0.27 (30%) in RPBE. These are too few for a pass.", "A lower arrangement may exist. A fragment that is no step's reactant has seldom had such a start.", "Of 161 random states and tops on covered faces, a search twice as long from another seed found one lower by over 0.1 eV for 29 (18%), by 1.12 eV at most, and only a higher one for 25. It found one for 1 of the 2 that had none.", "In 14 random cases with no spin in the narrower cells, VASP's r²SCAN+rVV10 gave the saddles' heights over their two ends within 0.008 eV of this program's on average (1.0% of their mean size), and 0.04 eV at worst."], "search": "The learned potential PET-MAD relaxed 68 starts, and then 32 changes to the lowest. Some were set aside, as two spectators came within bonding distance (18 starts); it bonded to a spectator (6 starts); a spectator rose out of contact with the slab (1 start). Another learned potential relaxed the lowest again. DFT relaxed 4 of the proposed structures.", "reaction": "H2O(g) → O* + H2(g)", "its_energy_eV": {"covered": {"rev-vdW-DF2": 0.03, "r²SCAN+rVV10": -0.11, "optB88-vdW": -0.01, "RPBE": 0.8, "range": "0.91 eV, 383% of their mean size (0.14 eV without RPBE)", "signs": "differ, but only by RPBE's"}, "clean": {"rev-vdW-DF2": -1.11, "r²SCAN+rVV10": -0.95, "optB88-vdW": -1.3, "RPBE": -0.82}}, "rise_from_the_clean_face_eV": {"rev-vdW-DF2": 1.14, "r²SCAN+rVV10": 0.84, "optB88-vdW": 1.29, "RPBE": 1.62, "range": "0.78 eV, 64% of their mean size (0.45 eV without RPBE)", "signs": "agree"}, "in_rev-vdW-DF2": {"bonded": "O to 2 Al and 1 Ru", "bonded_on_the_clean_face": "O to 2 Al", "bonds_to_the_slab_Å": {"O1–Al(s)": [1.81, 1.85], "O1–Ru(s)": [2.35]}, "bader_charge_e": -1.48, "work_function_eV": {"the_layer_alone": 5.19, "with_it": 5.15}, "wavenumbers_cm-1": "241 435 510", "to_the_nearest_spectators_Å": ["O1–C(l) 2.57", "O1–C(l) 2.78", "O1–C(l) 2.84"], "structure_Å": "O1 0.00 0.00 0.84; Ru(s) -0.39 -0.61 -1.39; Al(s) -0.82 1.50 0.13; Al(s) 1.60 0.10 0.02; C(l) -0.89 1.99 2.19; C(l) -2.42 -0.79 1.97; C(l) 2.00 -2.02 0.94"}, "run_times": ["a search for a fragment's layers with the learned potential PET-MAD (132 atoms): 3,800 s on 16 vCPUs (AMD EPYC).", "anneals by molecular dynamics, and relaxations with a learned potential, and not DFT (108 atoms): 190 s on one shared H100.", "relaxations with a learned potential, and not DFT, 2 runs (108 to 109 atoms): 2 s each on one shared H100.", "rev-vdW-DF2 relaxation of a slab in our DFT code, 9 runs (108 to 109 atoms): 61 to 215 s each on 16 vCPUs (AMD EPYC, Intel Xeon).", "rev-vdW-DF2 single point on a slab in our DFT code, with a search for lower electronic states, 3 runs (108 to 109 atoms): 19 to 312 s each on 16 vCPUs (AMD EPYC).", "a search for a fragment's poses with the learned potential PET-MAD (85 atoms): 59 s on 16 vCPUs (AMD EPYC).", "a search for a fragment's poses among spectators with the learned potential PET-MAD (109 atoms): 412 s on 16 vCPUs (AMD EPYC).", "r²SCAN+rVV10 single point on a slab in our DFT code, with a search for lower electronic states, 2 runs (108 to 109 atoms): 105 to 213 s each on 16 vCPUs (AMD EPYC, Intel Xeon).", "optB88-vdW single point on a slab in our DFT code, with a search for lower electronic states, 2 runs (108 to 109 atoms): 50 to 99 s each on 16 vCPUs (AMD EPYC, Intel Xeon).", "RPBE single point on a slab in our DFT code, with a search for lower electronic states, 2 runs (108 to 109 atoms): 37 to 48 s each on 16 vCPUs (AMD EPYC).", "rev-vdW-DF2 force constants of an adsorbate by finite differences in our DFT code (109 atoms): 144 s on 16 vCPUs (Intel Xeon)."]}